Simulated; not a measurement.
{"formula": "GaNbF6", "space_group": "R-3", "property": "electronic permittivity and Born charges", "method": {"name": "HSE06 perturbation theory, with the ions held, on the structure from r²SCAN", "program": "dft", "known_error": "In our tests of HSE06 on 19 crystals without moments, the electronic permittivity was typically 2% from the measured one, and at worst 35% too low."}, "notes": ["The indices and the reflectance, at normal incidence, hold well below the gap and above the vibrations, and the polarisability is by Clausius and Mossotti's relation. A single permittivity is a mean over directions, and the single index and the reflectance follow from the mean electronic permittivity. The principal indices are listed lowest first, and the birefringence is their spread.", "Tensors have x along a and y in the plane of a and b, and a Born tensor is that of the atom at its site's listed position, with a row for each direction of the field.", "The remaining notes are on the crystal's structure and ground state.", "The gap of a halide in r²SCAN is typically 25 to 35% too narrow, by our tests."], "caution": "Some of these results are doubtful; see the notes after them.", "values": {"electronic_permittivity": 2.43, "refractive_index": 1.56, "principal_refractive_indices": [1.542, 1.542, 1.596], "birefringence": 0.054, "reflectance_below_the_gap": 0.048, "electronic_polarisability_Å3_per_formula_unit": 10.9, "electronic_permittivity_tensor": [[2.38, 0, 0], [0, 2.38, 0], [0, 0, 2.55]], "born_charges_e": [{"site": "Ga", "mean": 1.8, "tensor": [[1.5, -0.17, 0], [0.17, 1.5, 0], [0, 0, 2.41]]}, {"site": "Nb", "mean": 5.63, "tensor": [[5.54, 0.41, 0], [-0.41, 5.54, 0], [0, 0, 5.79]]}, {"site": "F", "mean": -1.24, "tensor": [[-0.74, 0.24, 0.22], [0.32, -1.6, -0.96], [0.22, -0.93, -1.37]]}]}, "structure": {"cell": {"a": 5.301, "c": 17.338}, "sites": [["Ga", "3a", 0, 0, 0], ["Nb", "3b", 0, 0, 0.5], ["F", "18f", -0.0034, 0.2902, 0.5643]], "relaxed_in": "r²SCAN", "starting_structure": "a calculated one, made by putting other elements into a structure from the Materials Project or the Crystallography Open Database and relaxing it with the learned potential PET-OMat"}, "ground_state": {"method": "r²SCAN", "program": "dft", "energy_above_hull_meV_per_atom": 74, "magnetic_order": "none"}, "notes_on_the_results": {"notes": ["The structure's stability wasn't tested in HSE06. In r²SCAN a vibration at Γ is imaginary, at 33i cm⁻¹."]}, "run_times": {"this_property": ["HSE06 single point (8 atoms, 25 k-points): 7 s on 16 vCPUs (AMD EPYC).", "HSE06 DFPT permittivity and Born charges with their ground state (8 atoms, 25 k-points, further k-points of its own for the field's response): 26 s on 16 vCPUs (AMD EPYC).", "Together these used 8.8 vCPU-minutes."]}}